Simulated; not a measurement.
{"material": "amorphous SiO₂/largely crystalline HfO₂ with an oxide layer of 75% Te and 25% Dy", "family": "dipole layers between amorphous silica and largely crystalline hafnia", "design": {"dopant": "Te", "codopant": "Dy", "share": 25}, "added_cations_1e14_per_cm2": {"Dy": 1.81, "Te": 5.44}, "method": "Learned potentials made this structure. NEP89 quenched the two films, and PET-MAD relaxed them, and then, with every mass set to 25 u, melted the middle of the stack at 5000 K, held it at 3200 K for 4.5 ps, cooled it to 1400 K in 9 ps and then to 100 K, and relaxed it. r²SCAN in our DFT code at 500 eV (PAW, Γ point, dipole correction) then relaxed it for up to 12 steps, towards 0.12 eV/Å. Atoms tagged 0 stayed where the potentials put them, and those tagged 2 moved as one body. The undoped stacks' and crystalline oxides' values were calculated beforehand in our DFT code, with the same PAW files. A threshold shift is the vacuum step of a blank, which is the same stack with a layer of HfO₂, less this stack's. The learned potential is poor for open 4f shells, so it melted Y in place of Dy, and only the DFT relaxation tells the two apart. There Dy is trivalent, with its 4f electrons held in the core, so their levels are left out of the gap.", "check_against_measurements": "This method missed its check: for six elements, differences between mean shifts were 0.32 V off, where 0.25 was allowed and predicting no change gives 0.44. That supports a large change's direction, and not its size. The other quantities are unchecked. Measured with Dy alone, in other stacks: about −0.25 V from a 1 nm cap, of which an unknown share reached the interface (Van Elshocht et al., Journal of Vacuum Science and Technology B 27, 209, 2009). No measured shift was compared for Te.", "limits": "There is no silicon channel, gate metal or fixed charge, and the layer was put at the interface by hand. The potentials have no explicit long-range electrostatics. PET-MAD's energies favour large dipoles more than r²SCAN's do, so it probably exaggerates differences between layers. The slab's free faces can set its gap. The melt's height is fixed by an assumed volume for each oxide, which the added thickness mostly repeats.", "note": "This is one small glass. Its step scatters from glass to glass by 0.6 to 1.2 V, depending on the layer, so only the mean of many is a prediction. A state's shares are as our DFT code divides it among the atoms, and another division would give other shares.", "caution": "Some of these results are doubtful; see the notes after them.", "zero_of_the_shifts": "The blank only adds HfO₂ to HfO₂, which should shift nothing, yet its vacuum step lies 0.26 ± 0.05 V from that of the stack with no layer, for an unknown cause. So the zero of these shifts is unsure by about that much, and those from the blank were mostly more negative than the measured ones.", "threshold_shift_of_all_cells_V": {"mean": -0.775, "standard_error": 0.076, "cells": 127, "mean_from_the_stack_with_no_layer": -0.503}, "r2SCAN": {"vacuum_step_hafnia_less_silica_eV": 0.103, "slab_gap_eV": 2.049, "highest_filled_state_shares": {"Si": 0.0, "O": 0.95, "Hf": 0.05, "Te": 0.0, "Dy": 0.0}, "lowest_empty_state_shares": {"Si": 0.04, "O": 0.45, "Hf": 0.0, "Te": 0.5, "Dy": 0.01}, "threshold_shift_V": -1.63, "largest_force_left_eV_per_angstrom": 0.116, "dopants": {"Dy": {"effective_coordination_number": 5.52, "oxygen_bond_angstrom": 2.28, "share_of_its_oxygens_on_Si": 0.38, "share_of_its_oxygens_on_Hf": 0.69}, "Te": {"effective_coordination_number": 3.13, "oxygen_bond_angstrom": 1.917, "share_of_its_oxygens_on_Si": 0.22, "share_of_its_oxygens_on_Hf": 0.67}}, "Si_O_Si_bridges": 42, "oxygens_on_one_Si": 12, "O_O_bonds": 0}, "structure_from_the_learned_potentials": {"cell_angstrom": [10.5, 10.5, 30.0], "elements": "Si Si O O Si O Si O Si Si O O O O O O Si O O Si O O Si O O O O O Si O O O O Si O O Si Si O O Si O Si Si O O Si Si O O O O O O Si O O O O O O O Si O O Si O Si Si O O Si O O O Hf Hf O Hf Hf O Hf Hf O O O O O O Hf O O O O O O O O O Hf Hf O O O Hf Hf O O O Hf O O O O Hf O Hf O O Hf Hf O Hf Hf Hf Hf O O O O O Hf O Hf O O O O O Hf O O O Hf O O O Te Te O Te O O Te Te O Te O O Dy O Dy O O O O O", "tags": "10101111000111100010000110110000000110011110001110101001110001100001000111221222111212212211122122212112111212222121112212112121112222112121112211111111111111111111111", "positions_angstrom": [[0.714, 4.406, 11.952], [3.743, 7.962, 6.218], [0.812, 0.8, 13.261], [6.683, 7.696, 8.113], [0.143, 7.512, 12.431], [1.039, 7.597, 9.543], [3.974, 2.574, 11.315], [2.753, 5.66, 9.304], [7.82, 4.75, 7.271], [2.595, 2.684, 7.548], [5.491, 1.182, 6.385], [7.094, 9.388, 18.674], [4.674, 5.807, 12.842], [6.972, 7.0, 18.161], [6.207, 9.649, 10.204], [7.615, 5.301, 8.79], [2.109, 6.927, 8.528], [10.08, 1.79, 8.384], [5.979, 6.52, 10.538], [6.416, 6.373, 8.998], [4.412, 10.348, 8.347], [3.906, 3.559, 7.867], [4.159, 0.345, 6.81], [4.433, 3.181, 12.75], [6.345, 7.947, 12.577], [9.396, 4.462, 7.108], [2.726, 9.351, 17.106], [2.461, 2.074, 11.614], [6.806, 7.455, 6.502], [1.114, 6.364, 7.396], [6.284, 1.548, 8.881], [2.072, 2.208, 8.984], [2.573, 7.153, 5.366], [4.028, 4.717, 8.988], [5.128, 5.672, 8.335], [0.366, 3.606, 10.516], [9.95, 8.034, 9.701], [6.64, 1.864, 7.316], [7.368, 5.939, 6.246], [2.302, 4.718, 12.168], [2.921, 8.678, 12.506], [9.584, 8.015, 13.573], [1.517, 0.771, 11.837], [9.496, 8.738, 6.574], [3.752, 9.564, 5.918], [1.523, 3.654, 6.874], [6.799, 8.432, 17.411], [0.569, 2.209, 9.637], [4.288, 3.829, 10.32], [0.493, 5.216, 5.178], [1.653, 7.744, 12.924], [6.892, 3.44, 7.039], [0.102, 3.565, 13.209], [9.544, 8.254, 8.135], [1.056, 6.641, 5.804], [8.307, 7.775, 10.209], [10.278, 8.596, 11.228], [0.415, 0.93, 10.634], [3.296, 7.754, 7.783], [2.926, 1.389, 6.657], [8.011, 1.134, 6.918], [2.398, 9.939, 11.647], [3.614, 4.57, 13.172], [10.473, 7.84, 5.621], [5.292, 7.533, 5.886], [9.605, 1.288, 6.89], [10.063, 10.273, 6.508], [5.35, 0.426, 9.565], [0.107, 3.94, 6.17], [7.954, 8.522, 6.031], [10.096, 2.412, 5.782], [5.165, 6.946, 11.841], [7.3, 1.704, 18.368], [0.987, 8.866, 21.197], [1.996, 4.026, 23.005], [8.716, 0.524, 24.386], [10.458, 2.001, 14.602], [4.714, 7.53, 22.811], [3.469, 0.527, 24.396], [6.13, 2.276, 23.286], [5.572, 3.464, 16.197], [6.58, 7.624, 20.213], [3.46, 7.643, 17.776], [9.967, 4.029, 22.8], [0.655, 2.539, 20.93], [9.966, 0.528, 22.804], [4.765, 2.28, 24.762], [7.116, 5.708, 15.495], [4.715, 0.53, 22.808], [0.883, 5.777, 23.286], [4.565, 7.706, 19.499], [7.69, 8.789, 16.061], [9.03, 0.734, 20.291], [9.964, 7.528, 22.801], [1.995, 7.529, 23.006], [8.484, 7.783, 20.488], [10.013, 2.279, 24.76], [7.573, 9.278, 24.81], [7.573, 5.772, 24.815], [9.538, 9.072, 15.285], [6.13, 9.277, 23.288], [5.283, 8.517, 16.813], [0.909, 0.83, 18.741], [2.322, 2.277, 24.822], [2.99, 7.755, 20.899], [5.505, 1.858, 17.525], [6.175, 5.753, 21.04], [2.324, 9.277, 24.821], [8.704, 0.651, 14.501], [3.468, 7.527, 24.398], [7.245, 0.526, 22.994], [4.715, 4.034, 22.811], [1.995, 0.527, 23.008], [6.228, 9.424, 21.148], [0.882, 2.276, 23.29], [5.948, 2.123, 21.123], [1.854, 0.603, 17.006], [5.098, 3.592, 18.717], [10.014, 9.273, 24.761], [8.719, 7.523, 24.387], [1.864, 4.221, 20.392], [7.572, 2.274, 24.809], [4.084, 0.896, 20.87], [7.044, 0.503, 19.937], [0.881, 9.276, 23.289], [10.365, 7.447, 20.493], [7.245, 4.027, 22.996], [1.553, 4.159, 18.489], [2.146, 6.252, 16.871], [6.488, 0.025, 13.175], [7.242, 7.525, 23.002], [3.468, 4.027, 24.397], [10.014, 5.774, 24.757], [8.718, 4.024, 24.385], [0.841, 5.81, 21.183], [3.305, 2.748, 20.712], [4.765, 5.778, 24.772], [4.616, 5.824, 17.091], [2.322, 5.777, 24.817], [5.006, 4.102, 20.644], [3.349, 9.637, 20.948], [0.27, 0.033, 15.813], [4.767, 9.279, 24.767], [6.128, 5.774, 23.294], [7.448, 4.316, 12.929], [2.004, 7.524, 19.227], [4.698, 1.206, 10.812], [7.523, 9.098, 11.473], [0.295, 5.933, 17.092], [8.757, 3.184, 15.196], [10.097, 1.996, 19.439], [3.732, 9.04, 13.827], [3.502, 1.747, 17.097], [8.494, 4.887, 14.275], [6.326, 4.998, 17.164], [6.065, 0.746, 15.703], [7.024, 1.551, 14.229], [5.025, 0.656, 19.158], [1.266, 2.439, 15.972], [5.583, 9.159, 14.728], [10.076, 6.403, 18.716], [3.09, 3.966, 16.682], [3.466, 5.422, 20.661], [3.909, 7.88, 11.462], [10.484, 5.937, 11.963], [10.343, 7.643, 16.315], [3.153, 4.53, 14.668]]}, "structure_after_r2SCAN": {"cell_angstrom": [10.5, 10.5, 30.0], "elements": "Si Si O O Si O Si O Si Si O O O O O O Si O O Si O O Si O O O O O Si O O O O Si O O Si Si O O Si O Si Si O O Si Si O O O O O O Si O O O O O O O Si O O Si O Si Si O O Si O O O Hf Hf O Hf Hf O Hf Hf O O O O O O Hf O O O O O O O O O Hf Hf O O O Hf Hf O O O Hf O O O O Hf O Hf O O Hf Hf O Hf Hf Hf Hf O O O O O Hf O Hf O O O O O Hf O O O Hf O O O Te Te O Te O O Te Te O Te O O Dy O Dy O O O O O", "tags": "10101111000111100010000110110000000110011110001110101001110001100001000111221222111212212211122122212112111212222121112212112121112222112121112211111111111111111111111", "positions_angstrom": [[0.77, 4.478, 11.885], [3.743, 7.962, 6.218], [0.916, 0.826, 13.263], [6.683, 7.696, 8.113], [0.217, 7.585, 12.367], [1.033, 7.577, 9.536], [4.019, 2.606, 11.318], [2.749, 5.651, 9.287], [7.82, 4.75, 7.271], [2.595, 2.684, 7.548], [5.491, 1.182, 6.385], [7.315, 9.434, 18.489], [4.692, 5.887, 12.828], [7.2, 7.022, 17.999], [6.246, 9.676, 10.2], [7.615, 5.301, 8.79], [2.109, 6.927, 8.528], [10.08, 1.79, 8.384], [6.006, 6.515, 10.538], [6.416, 6.373, 8.998], [4.412, 10.348, 8.347], [3.906, 3.559, 7.867], [4.159, 0.345, 6.81], [4.463, 3.248, 12.737], [6.388, 7.995, 12.545], [9.396, 4.462, 7.108], [2.918, 9.373, 16.912], [2.497, 2.132, 11.588], [6.806, 7.455, 6.502], [1.114, 6.364, 7.396], [6.284, 1.548, 8.881], [2.072, 2.208, 8.984], [2.573, 7.153, 5.366], [4.028, 4.717, 8.988], [5.128, 5.672, 8.335], [0.396, 3.692, 10.442], [9.946, 8.03, 9.701], [6.64, 1.864, 7.316], [7.368, 5.939, 6.246], [2.36, 4.79, 12.083], [2.98, 8.775, 12.417], [9.677, 8.073, 13.52], [1.554, 0.83, 11.811], [9.496, 8.738, 6.574], [3.752, 9.564, 5.918], [1.523, 3.654, 6.874], [6.984, 8.453, 17.265], [0.567, 2.259, 9.629], [4.339, 3.839, 10.304], [0.493, 5.216, 5.178], [1.732, 7.821, 12.843], [6.892, 3.44, 7.039], [0.19, 3.609, 13.131], [9.544, 8.254, 8.135], [1.056, 6.641, 5.804], [8.333, 7.773, 10.226], [10.315, 8.679, 11.18], [0.398, 1.028, 10.67], [3.296, 7.754, 7.783], [2.926, 1.389, 6.657], [8.011, 1.134, 6.918], [2.418, 10.0, 11.527], [3.637, 4.643, 13.131], [10.473, 7.84, 5.621], [5.292, 7.533, 5.886], [9.605, 1.288, 6.89], [10.063, 10.273, 6.508], [5.356, 0.427, 9.573], [0.107, 3.94, 6.17], [7.954, 8.522, 6.031], [10.096, 2.412, 5.782], [5.201, 7.005, 11.819], [7.537, 1.722, 18.174], [1.296, 8.905, 21.062], [2.356, 4.055, 22.862], [9.076, 0.554, 24.244], [10.565, 2.076, 14.582], [5.075, 7.56, 22.669], [3.829, 0.556, 24.254], [6.49, 2.306, 23.144], [5.735, 3.498, 16.053], [6.857, 7.65, 20.071], [3.655, 7.673, 17.652], [10.327, 4.058, 22.658], [0.957, 2.544, 20.798], [10.326, 0.557, 22.662], [5.125, 2.31, 24.62], [7.199, 5.747, 15.33], [5.075, 0.56, 22.666], [1.243, 5.806, 23.144], [4.833, 7.721, 19.349], [7.822, 8.827, 15.892], [9.304, 0.773, 20.138], [10.324, 7.558, 22.659], [2.356, 7.558, 22.864], [8.769, 7.885, 20.282], [10.374, 2.309, 24.618], [7.934, 9.307, 24.668], [7.933, 5.802, 24.673], [9.671, 9.168, 15.21], [6.49, 9.306, 23.146], [5.461, 8.529, 16.683], [1.181, 0.831, 18.641], [2.683, 2.307, 24.679], [3.275, 7.76, 20.771], [5.7, 1.884, 17.421], [6.508, 5.766, 20.888], [2.684, 9.307, 24.678], [8.805, 0.72, 14.376], [3.828, 7.556, 24.256], [7.605, 0.556, 22.852], [5.075, 4.064, 22.668], [2.355, 0.556, 22.866], [6.535, 9.465, 20.992], [1.242, 2.306, 23.148], [6.277, 2.141, 20.964], [2.054, 0.631, 16.874], [5.337, 3.625, 18.567], [10.374, 9.303, 24.618], [9.079, 7.553, 24.245], [2.175, 4.233, 20.293], [7.932, 2.304, 24.667], [4.378, 0.901, 20.771], [7.324, 0.54, 19.774], [1.242, 9.306, 23.147], [10.647, 7.499, 20.396], [7.606, 4.056, 22.854], [1.844, 4.15, 18.403], [2.306, 6.312, 16.74], [6.613, 0.056, 13.034], [7.602, 7.554, 22.86], [3.828, 4.056, 24.255], [10.374, 5.804, 24.615], [9.078, 4.054, 24.243], [1.197, 5.867, 21.047], [3.612, 2.763, 20.616], [5.125, 5.807, 24.63], [4.793, 5.842, 16.984], [2.682, 5.807, 24.675], [5.324, 4.126, 20.523], [3.672, 9.632, 20.856], [0.352, 0.146, 15.79], [5.127, 9.309, 24.624], [6.488, 5.804, 23.151], [7.546, 4.315, 12.828], [2.256, 7.574, 19.098], [4.73, 1.225, 10.824], [7.567, 9.164, 11.477], [0.461, 6.037, 16.95], [8.848, 3.263, 15.106], [10.397, 2.024, 19.324], [3.79, 9.193, 13.72], [3.698, 1.77, 16.959], [8.574, 4.947, 14.155], [6.487, 5.01, 17.026], [6.19, 0.795, 15.544], [7.141, 1.602, 14.091], [5.272, 0.684, 19.027], [1.419, 2.497, 15.9], [5.651, 9.236, 14.632], [10.34, 6.406, 18.625], [3.261, 3.981, 16.618], [3.787, 5.432, 20.516], [3.972, 7.957, 11.392], [10.546, 6.009, 11.9], [10.504, 7.762, 16.255], [3.143, 4.613, 14.61]]}, "notes_on_the_results": {"known_limit": "Where our DFT code holds a lanthanide's 4f shell in the core, it uses pslibrary's PAW files with an added f projector. That projector was set by agreement with VASP, so a repeat in VASP isn't wholly independent. "}, "run_times": ["melt and quench of 2 cells with the learned potential PET-MAD, 64 runs (167 atoms): 2,079 to 9,464 s each on 4 vCPUs (AMD EPYC, Intel Xeon).", "r²SCAN relaxation in our DFT code, 127 runs (167 atoms): 166 to 764 s each on 16 vCPUs (AMD EPYC, Intel Xeon).", "HSE06 single point in our DFT code, 4 runs (167 atoms): 463 to 773 s each on 16 vCPUs (AMD EPYC)."]}